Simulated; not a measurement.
{"formula": "Zr6RuSb2", "space_group": "P-62m", "property": "Mössbauer parameters", "of": {"nucleus": "121Sb"}, "method": {"name": "r²SCAN", "program": "dft", "known_error": "In our tests its isomer shifts missed 16 measured ones by 0.5 mm/s on average, and its quadrupole couplings missed 83 measured ones of various elements, three of them Sb's, by 10% in the median."}, "notes": ["The parameters are for atoms at rest. Velocities are for the γ ray of 37.13 keV. The coupling is eQVzz, for the ground level's tabulated quadrupole moment Q of −543 mb (Stone, IAEA, INDC(NDS)-0833, 2021).", "The isomer shift is against InSb, from the density at the nucleus by a straight line that is fitted to the measured shifts of 16 sites. In our tests that line put InSb itself at +0.47 mm/s, and not at zero. How well it ranks similar crystals hasn't been tested.", "Spin–orbit coupling is left out, which can move the gradients at and beside Sb. In our tests it moved some heavy elements' by next to nothing, and Bi's in Bi₂Se₃ by over half."], "caution": "Some of these results are doubtful; see the notes after them.", "structure": {"cell": {"a": 7.874, "c": 3.649}, "sites": [["Zr", "3f", 0.4045, 0, 0], ["Zr", "3g", 0.7533, 0, 0.5], ["Ru", "1a", 0, 0, 0], ["Sb", "2d", "1/3", "2/3", 0.5]], "relaxed_in": "r²SCAN", "starting_structure": "a calculated one, made by putting other elements into a structure from the Materials Project or the Crystallography Open Database and relaxing it with the learned potential PET-OMat"}, "values": {"sites": {"Sb": {"isomer_shift_mm_per_s": 2.11, "quadrupole_coupling_mm_per_s": -0.15, "Vzz_1e21_V_per_m2": 0.35, "asymmetry": 0, "Vzz_axis": "along c"}}}, "ground_state": {"method": "r²SCAN", "program": "dft", "energy_above_hull_meV_per_atom": 7, "magnetic_order": "none"}, "notes_on_the_results": {"notes": ["At Sb, a coarser mesh of k-points changes the quadrupole coupling by 0.02 mm/s.", "By Löwdin's projections, Sb's valence shell holds 1.48 s and 3.76 p electrons, of which the p orbital along the axis of Vzz holds 1.24 electrons, and the two across it 1.26 each on average. These counts move charge from anions to cations, so they compare only between sites with like neighbours, and to about 0.03 electron. In our tests an imbalance of under 0.2 electron followed the gradient poorly. In a few test crystals an s electron was worth about −19 mm/s of shift, and a p electron +1."]}, "run_times": {"this_property": ["r²SCAN single point with electric field gradients (9 atoms, 2,662 k-points): 22 s on 16 vCPUs (AMD EPYC).", "r²SCAN single point with electric field gradients (9 atoms, 1,088 k-points): 33 s on 4 vCPUs (AMD EPYC).", "r²SCAN single point (9 atoms, 686 k-points): 39 s on 4 vCPUs (AMD EPYC).", "Together these used 11 vCPU-minutes."]}}